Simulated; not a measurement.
{"material": "amorphous Hf₅₁La₂₉Sc₂₀ oxynitride with 50% N", "nominal_atomic_percent": {"Hf": 21.21, "La": 12.06, "N": 29.2, "O": 29.2, "Sc": 8.32}, "how_its_cells_were_made": "The learned potential PET-MAD-S 1.6 cooled 6 melts of about 99 atoms (starting temperature 4200 to 4500 K) at 93 to 99 K/ps, with its pressure corrected to DFT's, to 45% of their starting temperature, and then to 300 K in a few ps. VASP, in r²SCAN+rVV10 without spin, then relaxed each glass's atoms and volume at 0 K. Springs kept the hot anions from pairing. So fast a quench leaves more disorder than a real glass has, and the composition may really crystallise or unmix.", "cell": "Number 4 of 6. One cell's values scatter about the glass's.", "atoms_in_the_cell": {"Hf": 22, "La": 12, "N": 30, "O": 29, "Sc": 8}, "structure": {"method": "A learned potential's quench, last relaxed in r²SCAN+rVV10 by our DFT code.", "cubic_cell_side_angstrom": 11.39, "positions_angstrom": {"Hf": [[0.37, 3.36, 10.53], [9.05, 0.15, 3.3], [0.84, 8.9, 9.69], [0.3, 0.86, 1.69], [6.09, 4.87, 11.2], [10.4, 6.38, 8.07], [3.17, 2.19, 10.54], [9.32, 0.36, 10.49], [5.27, 7.98, 8.34], [9.38, 5.68, 10.94], [1.63, 3.86, 7.22], [6.59, 5.17, 8.05], [10.18, 2.74, 4.65], [10.38, 6.23, 4.96], [7.76, 8.66, 3.44], [0.86, 9.26, 3.72], [6.8, 3.08, 5.11], [1.75, 2.04, 4.62], [7.86, 7.37, 6.38], [4.31, 4.93, 5.97], [8.77, 9.18, 9.07], [8.88, 2.75, 1.34]], "La": [[7.23, 11.1, 6.61], [6.38, 0.02, 0.7], [6.2, 1.97, 9.34], [10.18, 8.87, 0.98], [9.32, 3.15, 8.07], [0.59, 0.54, 7.91], [2.87, 10.3, 0.45], [1.89, 7.28, 6.3], [4.2, 3.31, 2.25], [2.88, 5.88, 9.95], [5.86, 8.07, 0.52], [0.83, 5.26, 2.27]], "N": [[7.25, 10.71, 2.97], [9.71, 0.46, 1.22], [5.58, 4.27, 4.08], [1.86, 2.92, 9.06], [4.71, 3.44, 10.99], [8.5, 5.66, 7.53], [3.72, 6.39, 4.7], [3.01, 3.23, 5.86], [4.3, 0.57, 10.35], [2.75, 0.47, 7.17], [0.23, 2.53, 6.2], [10.62, 4.72, 9.6], [8.07, 4.6, 0.88], [2.97, 5.48, 7.56], [10.62, 10.04, 10.19], [0.9, 10.27, 1.92], [7.09, 8.78, 7.94], [10.03, 7.78, 6.65], [5.61, 6.25, 9.68], [7.88, 10.25, 10.53], [10.35, 4.59, 3.68], [0.36, 7.27, 3.93], [5.08, 5.9, 1.28], [3.7, 8.82, 7.17], [8.05, 7.8, 1.59], [10.43, 6.31, 1.06], [5.85, 6.61, 6.65], [5.85, 3.51, 6.96], [8.45, 6.78, 4.36], [11.35, 1.35, 3.58]], "O": [[4.76, 9.93, 1.64], [7.4, 4.07, 9.59], [10.72, 1.75, 9.71], [8.66, 3.24, 5.86], [0.7, 10.09, 5.65], [1.72, 8.15, 11.21], [9.58, 10.42, 7.66], [10.84, 3.03, 0.96], [9.93, 9.64, 3.54], [5.04, 10.24, 5.29], [0.89, 7.25, 8.59], [5.86, 8.05, 3.58], [2.73, 8.97, 4.31], [2.05, 3.29, 3.12], [8.25, 1.21, 8.65], [1.89, 1.44, 0.49], [9.49, 7.38, 9.81], [1.82, 4.47, 0.1], [5.17, 1.36, 2.19], [1.97, 10.44, 9.41], [5.98, 1.31, 5.05], [3.25, 0.71, 4.43], [8.0, 9.24, 5.44], [9.22, 0.44, 5.28], [4.6, 9.04, 9.98], [0.11, 5.36, 6.63], [8.44, 2.26, 3.26], [7.84, 1.8, 11.31], [5.38, 0.51, 7.75]], "Sc": [[3.89, 10.74, 8.64], [5.24, 11.25, 3.59], [4.3, 1.61, 6.34], [4.67, 8.22, 5.23], [8.8, 5.93, 2.41], [2.94, 10.42, 5.75], [10.02, 9.76, 5.84], [5.27, 6.15, 3.31]]}}, "density": {"method": "The volume that VASP's r²SCAN+rVV10 gave after the learned potential's quench.", "known_error": "It was 4% from the measured density (root mean square) in 45 oxide glasses and dense films.", "g_per_cm3": 7.68}, "thermal_conductivity": {"method": "Calculated by the harmonic theory of Allen and Feldman, in r²SCAN+rVV10 without spin, by our plane-wave PAW DFT code. That relaxed the cell's atoms again at its volume, to 0.003 eV/Å, and found its force constants by perturbation theory, at 500 eV and Γ. They were interpolated to 4×4×4 wavevectors, with the long-ranged forces of the Born charges. A mode's diffusivity sums its couplings to the others by the heat flux, and we gave that sum's delta function a Gaussian's standard deviation of 0.99 meV, which is four spacings of the lower half of the modes. The modes have Bose–Einstein statistics, and the structure is frozen at every temperature. Anharmonicity, the long free paths of sound waves, any electrons' heat and a film's interfaces are left out.", "known_error": "It usually reads low, and it failed its check on films. For about 55 bulk oxide glasses at room temperature, it gave a median 0.8 of the measured value, and 0.65 to 1.1 for eight in ten. About a quarter of those were measured as diffusivities, which we multiplied by our own heat capacities. For 19 oxide and nitride films the median was 0.8 too, but that range was 0.5 to 1.6, and it predicted the changes between one laboratory's films no better than assuming none. In–Zn and In–Ga–Zn oxides read 0.45 to 0.75, and no oxide of Hf or Zr could be checked. Other temperatures are nearly unchecked, and the cold values can be much lower still, as Si₃N₄'s was at 100 K.", "cautions": ["Some of these results are doubtful; see the notes after them."], "at_300_k_w_per_m_k": 0.754, "along_x_y_and_z_at_300_k_w_per_m_k": [0.699, 0.792, 0.769], "by_temperature_w_per_m_k": {"100 K": 0.404, "150 K": 0.535, "200 K": 0.633, "250 K": 0.703, "300 K": 0.754, "400 K": 0.816, "500 K": 0.85, "600 K": 0.871}, "notes_on_the_results": {"cautions": ["In this cell, some interpolated modes away from Γ are imaginary, and are left out."]}}, "dielectric_response": {"method": "Perturbation theory in r²SCAN+rVV10 by our DFT code, on a shifted 2×2×2 mesh, with the ions' part from the harmonic modes at Γ. One soft mode can dominate that part in a cell.", "known_error": "These weren't themselves checked against measurements. In 356 oxide cells both constants were a median 2% above those of a method in VASP, whose static constant erred by about 25% against measured oxides. That one was 1.6 to 1.8 times too high for five of nine films with much La or Zr, and only 0.4 to 0.6 of the four highest measured constants, those of Nb₂O₅, SrTa₂O₆, LaLuO₃ and a bismuth borate.", "electronic_dielectric_constant": 5.78, "static_dielectric_constant": 35.4, "mean_born_charges_e": {"Hf": 4.46, "La": 4.21, "N": -3.31, "O": -2.73, "Sc": 3.74}}, "run_times": ["r²SCAN+rVV10 relaxation, perturbation theory with a field and Allen–Feldman sums in our DFT code (101 atoms): 1,053 s on 16 vCPUs (AMD EPYC)."]}